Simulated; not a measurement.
{"formula": "Zr2Co3", "space_group": "Cmce", "property": "magnetic moments under pressure", "method": {"name": "r²SCAN, from cells of slightly less and more volume with the shape and atoms relaxed, at 0 K", "program": "dft", "known_error": "In our tests of r²SCAN on three strongly magnetic metals, the net moment's fall with pressure was within 12% of the measured one in two of them, but three times too small in YFe₂, and in 29 crystals whose d ln m/d ln V was 1 or more, another meta-GGA found no magnetic order in half, and typically differed by a factor of two in the rest."}, "notes": ["The remaining notes are on the crystal's structure and ground state.", "r²SCAN puts the magnetic metals Cr, Fe and Co too low in energy beside many of their compounds, so one that has been made can seem unstable, most of all where that element is among its competing phases.", "r²SCAN can give a metal moments that are too large, or that the real one lacks, and can choose the wrong order."], "caution": "Some of these results are doubtful; see the notes after them.", "values": {"log_moment_slope_with_log_volume": null, "hydrostatic_bulk_modulus_GPa": null}, "structure": {"cell": {"a": 5.095, "b": 8.868, "c": 6.786}, "sites": [["Zr", "8f", 0, 0.1618, 0.4041], ["Co", "4a", 0, 0, 0], ["Co", "8e", 0.25, 0.3936, 0.25]], "relaxed_in": "r²SCAN", "starting_structure": "a calculated one from the Alexandria database"}, "ground_state": {"method": "r²SCAN", "program": "dft", "energy_above_hull_meV_per_atom": 84, "magnetic_order": "antiferromagnetic"}, "notes_on_the_results": {"notes": ["Under pressure the cell's shape doesn't follow smoothly, so the numbers that follow may be far off, and don't count as results. With 2% less and more volume (steps of 0.02 in ln V), and the shape and atoms relaxed, in the same magnetic order, the pressure changes by +2.83 and −2.52 GPa, which is a bulk modulus of 134 GPa. Each 1% of volume changes a by 0.18%, b by 0.50% and c by 0.33%. The integral of the spin density's size, which is 1.03 μB per atom, changes by −5.40% when squeezed and by +5.31% when stretched, so d ln m/d ln V is 2.68."]}, "run_times": {"this_property": ["r²SCAN relaxation in a fixed cell, 8 runs (20 atoms, 280 k-points, spin-polarised): from 48 s to 2.9 min (both of those: 3 steps) on 16 vCPUs, summing to 16 min."]}}